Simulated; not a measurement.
{"material": "ZrCu₅ on 6H-SiC(0001)", "family": "contacts to silicon carbide", "design": {"semiconductor": "6H-SiC", "face": "(0001)", "contact": "ZrCu5"}, "name": "ZrCu₅ on 6H-SiC(0001)", "semiconductor": "6H-SiC", "semiconductor_face": "(0001)", "contact": "ZrCu5", "contact_structure": "relaxed from COD 1524372", "contact_space_group": "F-43m", "spin": "none, so any magnetic order is left out", "terminating_element": null, "segregated_element": null, "method": "Periodic cells of alternating semiconductor and contact, each with two interfaces and its own orientation of the contact, which takes the strain. The learned potential PET-MAD chose each cell's endings and arrangement. Our DFT code then relaxed all but the semiconductor's middle in r²SCAN (PAW, 480 eV). A barrier joins r²SCAN's Fermi level to the bulk's HSE06 band edges through the electrostatic potential in that middle, with spin–orbit coupling in the valence edge. It is the named face's, and the interface energy is the mean of that face's and the opposite one's. The interface energy is against the bulk semiconductor and the strained contact, whose strain energy is the learned potential's, at the chemical potentials given, which are in the middle of any range that is left free, and against the pure element for any added atoms. That with no reservoir has each cell at the potentials that favour it least, of those that the two crystals allow. A relaxation has settled once its forces are under 0.12 eV/Å and the next step promises under 0.03 eV, or once they are under 0.35 eV/Å and two steps have gained under 0.03 eV.", "check_against_measurements": {"summary": "This method failed its comparison with measurements on such contacts. Against 8 published barriers of cleanly laid or reacted contacts on bare 6H-SiC, it was 0.39 eV off (root mean square), and 0.18 eV too high on average. Seven more, on oxygen-covered 3C-SiC, were 0.71 eV too low. Over all 15, the difference between two contacts was 0.51 eV off, which is worse than the 0.41 eV of predicting none, and had the right sign in only 12 of 23 pairs that differ by 0.2 eV or more. Most compounds, and interface energies, are unchecked. The calculated gaps are 0.11 to 0.14 eV under the measured ones in Hara's thesis (Kyoto University). So these values are this method's, and aren't known to be a real contact's.", "properties": {}}, "notes": ["on this polar face the barrier is rough, as the potential's slope in the semiconductor's middle is followed in a straight line to the face", "every interface is clean and at 0 K; the search lets the outer 3 to 4 Å of each crystal mix, which for a reactive metal can take up most or all of the contact, as that may be only 11 Å thick", "the search is short and can miss the lowest arrangement, and the barriers have no image lowering or band bending", "the k-mesh is shifted to leave out the zone's centre, so states at a band's very edge aren't sampled; a negative barrier means that the Fermi level lies in the band, and its size is rough", "VASP supplied the band edges' small steps from the k-mesh to the true extrema, and the spin–orbit shift", "the search could add or remove outer atoms, so the element that meets the contact needn't be the one that usually ends this face"], "caution": "Some of these results are doubtful; see the notes after them.", "electron_barrier_eV": 1.42, "hole_barrier_eV": 1.49, "hse06_band_gap_eV": 2.91, "interface_energy_J_per_m2": 1.44, "interface_energy_with_no_reservoir_J_per_m2": 1.89, "values_are": "means over the cells", "cells_without_a_result": 0, "barrier_standard_error_eV": 0.19, "barrier_standard_error_is": "from the 0.27 eV by which such a contact's cells usually scatter", "chemical_potentials_against_the_elements_eV": {"Si": -0.36, "C": -0.36, "Zr": -0.41, "Cu": -0.08}, "cells": [{"contact_face": "(111)", "contact_strains_percent": [-2.6, -2.6], "area_angstrom2": 57.4, "formula": "C56Cu50Si62Zr12", "electron_barrier_eV": 1.37, "hole_barrier_eV": 1.54, "interface_energy_J_per_m2": 1.5, "rough_electron_barrier_at_the_opposite_face_eV": 1.74, "k_mesh": [4, 4, 1], "largest_force_eV_per_angstrom": 0.069, "relaxation_settled": true, "thickest_mixed_layer_angstrom": 0.2, "contact_atoms": 62, "contact_atoms_over_3.6_angstrom_from_the_semiconductors": 42, "structure_from_the_learned_potential": {"lattice_angstrom": [[-1.538, 7.993, 0.0], [-6.153, -5.329, 0.0], [1.996, 5.056, 36.272]], "species": ["Cu", "Cu", "Cu", "Cu", "Cu", "Cu", "Cu", "Cu", "Cu", "Cu", "Cu", "Cu", "Cu", "Cu", "Zr", "Cu", "Zr", "Zr", "Si", "Si", "Si", "Si", "Si", "C", "C", "C", "C", "C", "C", "C", "Si", "Si", "Si", "Si", "Si", "Si", "Si", "C", "C", "C", "C", "C", "C", "C", "Si", "Si", "Si", "Si", "Si", "Si", "Si", "C", "C", "C", "C", "C", "C", "C", "Si", "Si", "Si", "Si", "Si", "Si", "Si", "C", "C", "C", "C", "C", "C", "C", "Si", "Si", "Si", "Si", "Si", "Si", "Si", "C", "C", "C", "C", "C", "C", "C", "Si", "Si", "Si", "Si", "Si", "Si", "Si", "C", "C", "C", "C", "C", "C", "C", "Si", "Si", "Si", "Si", "Si", "Si", "Si", "C", "C", "C", "C", "C", "C", "C", "Si", "Si", "Si", "Si", "Si", "Si", "Si", "C", "C", "C", "C", "C", "C", "C", "Si", "Si", "Si", "Si", "Si", "Si", "Si", "Cu", "Cu", "Cu", "Cu", "Si", "Cu", "Zr", "Zr", "Zr", "Cu", "Cu", "Cu", "Cu", "Cu", "Cu", "Cu", "Cu", "Cu", "Cu", "Cu", "Cu", "Cu", "Cu", "Cu", "Zr", "Zr", "Zr", "Cu", "Cu", "Cu", "Cu", "Cu", "Cu", "Cu", "Cu", "Cu", "Cu", "Cu", "Cu", "Cu", "Cu", "Cu", "Zr", "Zr", "Zr"], "cartesian_positions_angstrom": [[-4.258, 1.504, -13.836], [-5.062, -0.788, -13.649], [-6.662, 1.021, -13.605], [-5.892, -2.994, -13.425], [-3.557, -2.573, -13.425], [-2.026, 1.842, -13.316], [-3.59, 3.636, -13.28], [-2.766, 5.823, -13.354], [-0.486, 0.081, -13.321], [-1.044, 4.227, -12.216], [-5.989, 3.314, -12.184], [-2.633, -0.488, -12.14], [-4.865, -1.95, -11.509], [-2.702, 2.797, -11.211], [-5.06, 0.846, -11.469], [-1.71, 6.624, -11.208], [-6.444, -3.714, -10.276], [-4.456, 4.584, -10.221], [-1.606, 4.578, -9.912], [-6.278, 2.273, -9.678], [-3.079, 1.292, -9.639], [-1.705, -0.806, -9.611], [-4.167, -0.935, -9.635], [-1.522, 4.459, -7.959], [-6.179, -3.554, -7.945], [-4.6, 4.443, -7.925], [-6.174, 1.814, -7.834], [-3.096, 1.736, -7.81], [-4.595, -0.9, -7.805], [-1.53, -0.889, -7.751], [-1.525, 2.661, -7.305], [-4.626, -2.708, -7.298], [-6.15, 0.016, -7.283], [-4.615, 2.692, -7.261], [-3.081, 5.309, -7.26], [-6.164, -5.284, -7.223], [-3.075, -0.019, -7.132], [-4.617, -2.676, -5.365], [-6.159, 0.003, -5.37], [-3.079, -0.004, -5.282], [-4.614, 2.665, -5.351], [-0.004, 0.01, -5.326], [-1.539, 2.674, -5.377], [-3.072, 5.318, -5.35], [-6.155, -3.545, -4.728], [-1.537, 4.44, -4.729], [-4.627, -0.901, -4.723], [-6.154, 1.78, -4.728], [-1.53, -0.897, -4.712], [-3.075, 1.788, -4.72], [-4.617, 4.438, -4.73], [-6.153, -3.553, -2.831], [-1.538, 4.441, -2.831], [-4.615, -0.888, -2.831], [-6.153, 1.776, -2.831], [-1.538, -0.888, -2.831], [-3.077, 1.776, -2.831], [-4.615, 4.441, -2.831], [-1.538, 0.888, -2.204], [-3.077, 3.553, -2.204], [-6.153, -1.776, -2.204], [-1.538, 6.217, -2.204], [-3.077, -1.776, -2.204], [-4.615, 0.888, -2.204], [-6.153, 3.553, -2.204], [-1.538, 0.888, -0.317], [-3.077, 3.553, -0.317], [-6.153, -1.776, -0.317], [-1.538, 6.217, -0.317], [-3.077, -1.776, -0.317], [-4.615, 0.888, -0.317], [-6.153, 3.553, -0.317], [-4.615, -2.664, 0.314], [-6.153, 0.0, 0.314], [-3.077, 0.0, 0.314], [-4.615, 2.664, 0.314], [0.0, 0.0, 0.314], [-1.538, 2.664, 0.314], [-3.077, 5.329, 0.314], [-4.615, -2.664, 2.206], [-6.153, 0.0, 2.206], [-3.077, 0.0, 2.206], [-4.615, 2.664, 2.206], [0.0, 0.0, 2.206], [-1.538, 2.664, 2.206], [-3.077, 5.329, 2.206], [-1.538, 0.888, 2.831], [-3.077, 3.553, 2.831], [-6.153, -1.776, 2.831], [-1.538, 6.217, 2.831], [-3.077, -1.776, 2.831], [-4.615, 0.888, 2.831], [-6.153, 3.553, 2.831], [-1.538, 0.884, 4.722], [-3.076, 3.554, 4.722], [-6.157, -1.773, 4.723], [-1.54, 6.218, 4.723], [-3.076, -1.777, 4.723], [-4.614, 0.889, 4.716], [-6.149, 3.556, 4.722], [-6.154, -3.552, 5.342], [-1.544, 4.445, 5.355], [-4.615, -0.886, 5.343], [-6.152, 1.777, 5.342], [-1.539, -0.893, 5.356], [-3.076, 1.775, 5.343], [-4.609, 4.443, 5.355], [-6.152, -3.551, 7.223], [-6.152, 1.776, 7.228], [-3.076, 1.775, 7.228], [-4.615, -0.883, 7.228], [-4.607, 4.444, 7.256], [-1.538, -0.894, 7.259], [-1.55, 4.448, 7.257], [-4.62, -2.657, 7.852], [-7.684, 2.669, 7.858], [-1.538, 2.66, 7.856], [-4.614, 2.656, 7.858], [-6.152, -0.0, 7.858], [-3.079, 0.006, 7.864], [-3.081, 5.334, 7.914], [-4.627, -2.656, 9.735], [-1.539, 2.655, 9.735], [-7.677, 2.675, 9.746], [-6.153, -0.012, 9.747], [-4.622, 2.646, 9.754], [-3.079, 0.015, 9.76], [-3.093, 5.333, 9.907], [-6.16, 1.754, 10.398], [-4.678, 4.411, 10.394], [-4.614, -0.889, 10.411], [-6.147, -3.543, 10.421], [-3.067, 1.789, 10.418], [-1.52, 4.399, 10.431], [-1.522, -0.821, 10.44], [-2.368, 0.184, 12.527], [-7.346, 1.997, 12.527], [-2.934, 2.8, 12.621], [-6.95, -0.674, 12.635], [-5.492, 3.846, 12.656], [-4.435, -1.476, 12.682], [-3.298, 5.547, 12.941], [-0.397, 2.075, 13.252], [-4.908, 1.074, 13.292], [-1.079, -0.228, 14.692], [-4.138, -2.859, 14.722], [-4.153, 3.359, 14.733], [-7.243, 0.679, 14.754], [-1.877, 3.812, 14.771], [-3.35, -0.675, 14.768], [-6.487, 2.905, 14.771], [-2.621, 1.565, 14.796], [-5.693, -1.097, 14.811], [-6.454, -3.318, 16.198], [-3.388, 5.567, 16.138], [-4.926, 1.135, 16.2], [-5.438, 3.794, 16.731], [-6.979, -0.65, 16.759], [-2.334, 0.24, 16.741], [-2.871, 2.905, 17.25], [-4.402, -1.538, 17.242], [-7.483, 2.017, 17.235], [-6.699, -1.992, 18.789], [-2.098, -1.092, 18.721], [-5.181, 2.446, 18.774], [-5.188, -3.764, 18.772], [-2.099, 5.124, 18.744], [-3.645, 0.698, 18.772], [-1.325, 1.145, 18.778], [-4.407, 4.678, 18.71], [-5.928, 0.242, 18.778], [-2.875, 2.942, 20.19], [-4.377, -1.541, 20.167], [-7.488, 2.01, 20.136], [-6.432, -3.328, 20.814], [-3.426, 5.562, 20.651], [-4.929, 1.131, 20.81], [-5.461, 3.774, 21.253], [-6.899, -0.666, 21.253], [-2.373, 0.308, 21.237]]}, "structure_relaxed_in_r2scan": {"lattice_angstrom": [[-1.538, 7.993, 0.0], [-6.153, -5.329, 0.0], [2.028, 5.043, 36.325]], "species": ["Cu", "Cu", "Cu", "Cu", "Cu", "Cu", "Cu", "Cu", "Cu", "Cu", "Cu", "Cu", "Cu", "Cu", "Zr", "Cu", "Zr", "Zr", "Si", "Si", "Si", "Si", "Si", "C", "C", "C", "C", "C", "C", "C", "Si", "Si", "Si", "Si", "Si", "Si", "Si", "C", "C", "C", "C", "C", "C", "C", "Si", "Si", "Si", "Si", "Si", "Si", "Si", "C", "C", "C", "C", "C", "C", "C", "Si", "Si", "Si", "Si", "Si", "Si", "Si", "C", "C", "C", "C", "C", "C", "C", "Si", "Si", "Si", "Si", "Si", "Si", "Si", "C", "C", "C", "C", "C", "C", "C", "Si", "Si", "Si", "Si", "Si", "Si", "Si", "C", "C", "C", "C", "C", "C", "C", "Si", "Si", "Si", "Si", "Si", "Si", "Si", "C", "C", "C", "C", "C", "C", "C", "Si", "Si", "Si", "Si", "Si", "Si", "Si", "C", "C", "C", "C", "C", "C", "C", "Si", "Si", "Si", "Si", "Si", "Si", "Si", "Cu", "Cu", "Cu", "Cu", "Si", "Cu", "Zr", "Zr", "Zr", "Cu", "Cu", "Cu", "Cu", "Cu", "Cu", "Cu", "Cu", "Cu", "Cu", "Cu", "Cu", "Cu", "Cu", "Cu", "Zr", "Zr", "Zr", "Cu", "Cu", "Cu", "Cu", "Cu", "Cu", "Cu", "Cu", "Cu", "Cu", "Cu", "Cu", "Cu", "Cu", "Cu", "Zr", "Zr", "Zr"], "cartesian_positions_angstrom": [[-4.253, 1.525, -13.841], [-5.062, -0.766, -13.661], [-6.665, 1.06, -13.61], [-5.901, -2.955, -13.387], [-3.566, -2.543, -13.426], [-2.034, 1.875, -13.339], [-3.599, 3.666, -13.238], [-2.753, 5.847, -13.39], [-0.483, 0.118, -13.271], [-1.074, 4.231, -12.222], [-5.981, 3.349, -12.194], [-2.674, -0.45, -12.233], [-4.876, -1.922, -11.477], [-2.708, 2.768, -11.197], [-5.108, 0.829, -11.493], [-1.782, 6.604, -11.202], [-6.461, -3.733, -10.29], [-4.429, 4.65, -10.256], [-1.608, 4.565, -9.894], [-6.321, 2.234, -9.675], [-3.113, 1.29, -9.623], [-1.714, -0.77, -9.587], [-4.157, -0.922, -9.606], [-1.515, 4.452, -7.96], [-6.168, -3.563, -7.96], [-4.592, 4.434, -7.95], [-6.17, 1.814, -7.84], [-3.092, 1.726, -7.806], [-4.586, -0.901, -7.797], [-1.526, -0.892, -7.74], [-1.517, 2.655, -7.302], [-4.616, -2.714, -7.297], [-6.143, 0.013, -7.28], [-4.611, 2.688, -7.26], [-3.077, 5.305, -7.257], [-6.156, -5.288, -7.209], [-3.067, -0.021, -7.113], [-4.615, -2.678, -5.367], [-6.156, 0.002, -5.368], [-3.075, -0.006, -5.272], [-4.612, 2.665, -5.352], [0.0, 0.008, -5.322], [-1.535, 2.67, -5.376], [-3.071, 5.315, -5.35], [-6.152, -3.548, -4.723], [-1.536, 4.437, -4.729], [-4.626, -0.903, -4.72], [-6.151, 1.779, -4.725], [-1.527, -0.899, -4.707], [-3.073, 1.787, -4.717], [-4.616, 4.438, -4.726], [-6.153, -3.553, -2.831], [-1.538, 4.441, -2.831], [-4.615, -0.888, -2.831], [-6.153, 1.776, -2.831], [-1.538, -0.888, -2.831], [-3.077, 1.776, -2.831], [-4.615, 4.441, -2.831], [-1.538, 0.888, -2.204], [-3.077, 3.553, -2.204], [-6.153, -1.776, -2.204], [-1.538, 6.217, -2.204], [-3.077, -1.776, -2.204], [-4.615, 0.888, -2.204], [-6.153, 3.553, -2.204], [-1.538, 0.888, -0.317], [-3.077, 3.553, -0.317], [-6.153, -1.776, -0.317], [-1.538, 6.217, -0.317], [-3.077, -1.776, -0.317], [-4.615, 0.888, -0.317], [-6.153, 3.553, -0.317], [-4.615, -2.664, 0.314], [-6.153, 0.0, 0.314], [-3.077, 0.0, 0.314], [-4.615, 2.664, 0.314], [0.0, 0.0, 0.314], [-1.538, 2.664, 0.314], [-3.077, 5.329, 0.314], [-4.615, -2.664, 2.206], [-6.153, 0.0, 2.206], [-3.077, 0.0, 2.206], [-4.615, 2.664, 2.206], [0.0, 0.0, 2.206], [-1.538, 2.664, 2.206], [-3.077, 5.329, 2.206], [-1.538, 0.888, 2.831], [-3.077, 3.553, 2.831], [-6.153, -1.776, 2.831], [-1.538, 6.217, 2.831], [-3.077, -1.776, 2.831], [-4.615, 0.888, 2.831], [-6.153, 3.553, 2.831], [-1.555, 0.88, 4.721], [-3.094, 3.549, 4.72], [-6.174, -1.779, 4.721], [-1.556, 6.214, 4.72], [-3.093, -1.782, 4.722], [-4.632, 0.883, 4.716], [-6.167, 3.55, 4.722], [-6.173, -3.558, 5.342], [-1.564, 4.44, 5.348], [-4.635, -0.894, 5.341], [-6.171, 1.771, 5.343], [-1.558, -0.897, 5.35], [-3.096, 1.771, 5.339], [-4.63, 4.437, 5.351], [-6.187, -3.561, 7.224], [-6.186, 1.766, 7.229], [-3.11, 1.768, 7.221], [-4.648, -0.899, 7.225], [-4.644, 4.432, 7.255], [-1.57, -0.9, 7.249], [-1.583, 4.436, 7.245], [-4.66, -2.673, 7.862], [-7.722, 2.661, 7.864], [-1.575, 2.651, 7.857], [-4.649, 2.643, 7.859], [-6.189, -0.016, 7.851], [-3.116, -0.003, 7.854], [-3.116, 5.326, 7.898], [-4.683, -2.677, 9.749], [-1.595, 2.643, 9.733], [-7.738, 2.661, 9.752], [-6.208, -0.034, 9.737], [-4.673, 2.627, 9.761], [-3.139, -0.002, 9.741], [-3.144, 5.318, 9.878], [-6.224, 1.727, 10.383], [-4.729, 4.4, 10.373], [-4.668, -0.903, 10.406], [-6.221, -3.556, 10.481], [-3.114, 1.765, 10.416], [-1.582, 4.384, 10.426], [-1.592, -0.839, 10.438], [-2.238, 0.246, 12.526], [-7.179, 2.066, 12.539], [-2.824, 2.837, 12.586], [-6.856, -0.646, 12.588], [-5.336, 3.864, 12.69], [-4.333, -1.466, 12.645], [-3.173, 5.627, 12.97], [-0.246, 2.067, 13.318], [-4.795, 1.076, 13.274], [-0.977, -0.214, 14.704], [-4.018, -2.819, 14.725], [-4.039, 3.393, 14.725], [-7.135, 0.708, 14.749], [-1.768, 3.837, 14.773], [-3.252, -0.64, 14.757], [-6.379, 2.924, 14.797], [-2.516, 1.596, 14.802], [-5.593, -1.06, 14.821], [-6.372, -3.293, 16.248], [-3.302, 5.589, 16.198], [-4.842, 1.154, 16.217], [-5.36, 3.82, 16.741], [-6.911, -0.622, 16.772], [-2.257, 0.255, 16.75], [-2.804, 2.924, 17.234], [-4.318, -1.511, 17.222], [-7.396, 2.026, 17.249], [-6.646, -1.975, 18.816], [-2.037, -1.074, 18.757], [-5.117, 2.467, 18.802], [-5.126, -3.736, 18.797], [-2.041, 5.14, 18.782], [-3.584, 0.716, 18.798], [-1.26, 1.159, 18.809], [-4.346, 4.703, 18.739], [-5.865, 0.259, 18.819], [-2.823, 2.951, 20.227], [-4.342, -1.531, 20.197], [-7.442, 2.035, 20.175], [-6.388, -3.326, 20.863], [-3.382, 5.582, 20.702], [-4.865, 1.146, 20.865], [-5.407, 3.778, 21.261], [-6.85, -0.655, 21.244], [-2.32, 0.317, 21.245]]}}, {"contact_face": "(111)", "contact_strains_percent": [-4.4, -4.4], "area_angstrom2": 73.8, "formula": "C81Cu67Si90Zr17", "electron_barrier_eV": 1.48, "hole_barrier_eV": 1.43, "interface_energy_J_per_m2": 1.38, "rough_electron_barrier_at_the_opposite_face_eV": 1.4, "k_mesh": [4, 4, 1], "largest_force_eV_per_angstrom": 0.065, "relaxation_settled": true, "thickest_mixed_layer_angstrom": 1.7, "contact_atoms": 84, "contact_atoms_over_3.6_angstrom_from_the_semiconductors": 55, "structure_from_the_learned_potential": {"lattice_angstrom": [[9.23, 0.0, 0.0], [-4.615, 7.993, 0.0], [-3.808, 3.989, 39.639]], "species": ["Cu", "Cu", "Cu", "Cu", "Cu", "Cu", "Cu", "Cu", "Cu", "Cu", "Cu", "Cu", "Cu", "Cu", "Cu", "Cu", "Cu", "Zr", "Cu", "Zr", "Zr", "Si", "Cu", "Cu", "Zr", "Si", "Si", "Si", "Zr", "Si", "Si", "Si", "Si", "C", "C", "C", "C", "C", "C", "C", "C", "C", "Si", "Si", "Si", "Si", "Si", "Si", "Si", "Si", "Si", "C", "C", "C", "C", "C", "C", "C", "C", "C", "Si", "Si", "Si", "Si", "Si", "Si", "Si", "Si", "Si", "C", "C", "C", "C", "C", "C", "C", "C", "C", "Si", "Si", "Si", "Si", "Si", "Si", "Si", "Si", "Si", "C", "C", "C", "C", "C", "C", "C", "C", "C", "Si", "Si", "Si", "Si", "Si", "Si", "Si", "Si", "Si", "C", "C", "C", "C", "C", "C", "C", "C", "C", "Si", "Si", "Si", "Si", "Si", "Si", "Si", "Si", "Si", "C", "C", "C", "C", "C", "C", "C", "C", "C", "Si", "Si", "Si", "Si", "Si", "Si", "Si", "Si", "Si", "C", "C", "C", "C", "C", "C", "C", "C", "C", "Si", "Si", "Si", "Si", "Si", "Si", "Si", "Si", "Si", "C", "C", "C", "C", "C", "C", "C", "C", "C", "Si", "Si", "Si", "Si", "Si", "Si", "Si", "Si", "Si", "C", "C", "C", "C", "C", "C", "C", "C", "C", "Si", "Si", "Si", "Si", "Si", "Si", "Si", "Si", "Si", "Cu", "Cu", "Cu", "Cu", "Cu", "Cu", "Cu", "Si", "Zr", "Zr", "Zr", "Zr", "Cu", "Cu", "Cu", "Cu", "Cu", "Cu", "Cu", "Cu", "Cu", "Cu", "Cu", "Cu", "Cu", "Cu", "Cu", "Cu", "Cu", "Cu", "Cu", "Cu", "Zr", "Zr", "Zr", "Zr", "Cu", "Cu", "Cu", "Cu", "Cu", "Cu", "Cu", "Cu", "Cu", "Cu", "Cu", "Cu", "Cu", "Cu", "Cu", "Cu", "Cu", "Cu", "Cu", "Cu", "Zr", "Zr", "Zr", "Zr"], "cartesian_positions_angstrom": [[-2.865, 5.124, -16.85], [1.624, 5.399, -16.9], [-0.551, 1.239, -16.891], [6.383, 0.975, -16.902], [2.886, 3.194, -16.67], [4.074, 5.177, -16.697], [-3.918, 7.148, -16.606], [1.819, 1.186, -16.591], [4.153, 1.044, -16.32], [-0.601, 5.25, -16.228], [-1.787, 3.118, -16.231], [3.043, 7.206, -15.74], [0.716, 3.224, -15.384], [4.949, 3.109, -15.367], [0.702, 7.159, -15.256], [-1.791, 7.325, -15.111], [6.573, 1.406, -14.639], [2.674, 4.956, -14.363], [2.771, 1.987, -14.348], [0.134, 0.645, -14.312], [6.113, 5.118, -14.143], [-1.162, 3.154, -13.917], [-0.228, 5.266, -13.829], [2.551, 7.404, -13.344], [4.678, 0.725, -12.732], [3.765, 3.454, -12.431], [4.539, 6.416, -12.373], [1.879, 0.384, -12.332], [1.096, 2.98, -12.248], [-1.456, 6.371, -12.212], [6.126, 3.207, -12.187], [7.607, 1.28, -12.194], [1.211, 6.05, -12.183], [3.084, 3.538, -10.497], [4.577, 6.255, -10.452], [1.55, 0.916, -10.458], [4.627, 0.869, -10.404], [-1.553, 6.192, -10.336], [6.168, 3.545, -10.334], [7.684, 0.926, -10.33], [1.5, 6.2, -10.322], [0.032, 3.539, -10.333], [4.611, 4.461, -9.814], [3.122, 1.76, -9.81], [3.046, 7.123, -9.786], [-3.097, 7.11, -9.784], [-1.5, 4.41, -9.766], [-0.022, 7.126, -9.738], [1.544, 4.436, -9.735], [6.116, 1.761, -9.721], [-0.001, 1.784, -9.73], [4.607, 4.451, -7.91], [3.075, 1.78, -7.9], [3.069, 7.109, -7.886], [-3.09, 7.111, -7.893], [-1.533, 4.433, -7.866], [-0.008, 7.104, -7.851], [1.558, 4.432, -7.852], [6.147, 1.774, -7.843], [0.01, 1.764, -7.849], [-3.074, 5.326, -7.257], [4.608, 2.671, -7.248], [3.07, 0.004, -7.246], [3.083, 5.335, -7.241], [0.001, 5.324, -7.233], [4.607, 7.986, -7.235], [1.531, 7.991, -7.226], [1.548, 2.657, -7.233], [-1.538, 2.662, -7.228], [-0.003, -0.004, -5.343], [7.692, 2.663, -5.338], [6.151, 5.329, -5.356], [-1.544, 7.996, -5.349], [1.54, 2.662, -5.341], [0.001, 5.326, -5.34], [1.537, 7.991, -5.336], [4.61, 2.669, -5.35], [3.079, 5.332, -5.346], [3.076, 7.104, -4.716], [6.151, 1.777, -4.72], [4.615, 4.443, -4.721], [-3.079, 7.104, -4.721], [0.001, 1.774, -4.718], [-1.539, 4.441, -4.721], [-0.003, 7.104, -4.72], [3.076, 1.777, -4.719], [1.54, 4.44, -4.72], [3.077, 7.105, -2.831], [6.153, 1.776, -2.831], [4.615, 4.441, -2.831], [-3.077, 7.105, -2.831], [0.0, 1.776, -2.831], [-1.538, 4.441, -2.831], [0.0, 7.105, -2.831], [3.077, 1.776, -2.831], [1.538, 4.441, -2.831], [1.538, 6.217, -2.204], [4.615, 0.888, -2.204], [3.077, 3.553, -2.204], [4.615, 6.217, -2.204], [7.692, 0.888, -2.204], [6.153, 3.553, -2.204], [-1.538, 6.217, -2.204], [1.538, 0.888, -2.204], [0.0, 3.553, -2.204], [1.538, 6.217, -0.317], [4.615, 0.888, -0.317], [3.077, 3.553, -0.317], [4.615, 6.217, -0.317], [7.692, 0.888, -0.317], [6.153, 3.553, -0.317], [-1.538, 6.217, -0.317], [1.538, 0.888, -0.317], [0.0, 3.553, -0.317], [0.0, 0.0, 0.314], [7.692, 2.664, 0.314], [6.153, 5.329, 0.314], [-1.538, 7.993, 0.314], [1.538, 2.664, 0.314], [0.0, 5.329, 0.314], [1.538, 7.993, 0.314], [4.615, 2.664, 0.314], [3.077, 5.329, 0.314], [0.0, 0.0, 2.206], [7.692, 2.664, 2.206], [6.153, 5.329, 2.206], [-1.538, 7.993, 2.206], [1.538, 2.664, 2.206], [0.0, 5.329, 2.206], [1.538, 7.993, 2.206], [4.615, 2.664, 2.206], [3.077, 5.329, 2.206], [1.538, 6.217, 2.831], [4.615, 0.888, 2.831], [3.077, 3.553, 2.831], [4.615, 6.217, 2.831], [7.692, 0.888, 2.831], [6.153, 3.553, 2.831], [-1.538, 6.217, 2.831], [1.538, 0.888, 2.831], [0.0, 3.553, 2.831], [1.538, 6.22, 4.718], [4.616, 0.89, 4.718], [3.079, 3.552, 4.718], [4.618, 6.22, 4.725], [7.691, 0.889, 4.718], [6.153, 3.553, 4.718], [-1.541, 6.219, 4.725], [1.538, 0.886, 4.725], [-0.002, 3.552, 4.718], [3.078, 7.108, 5.347], [6.154, 1.777, 5.348], [4.618, 4.441, 5.347], [-3.076, 7.106, 5.366], [-0.002, 1.775, 5.348], [-1.542, 4.441, 5.347], [-0.002, 7.109, 5.348], [3.078, 1.774, 5.348], [1.538, 4.441, 5.337], [1.538, 4.442, 7.215], [3.077, 7.111, 7.236], [-1.543, 4.441, 7.236], [-0.003, 1.774, 7.237], [4.619, 4.441, 7.236], [-0.002, 7.111, 7.237], [3.079, 1.774, 7.237], [6.153, 1.778, 7.24], [-3.077, 7.108, 7.279], [3.076, 5.33, 7.845], [0.0, 5.33, 7.846], [1.538, 2.667, 7.846], [1.538, 7.992, 7.863], [4.612, 2.667, 7.864], [-1.536, 2.667, 7.864], [6.153, 5.317, 7.888], [9.218, 0.008, 7.888], [-1.526, 8.002, 7.89], [0.002, 5.328, 9.722], [3.072, 5.328, 9.721], [1.536, 2.671, 9.722], [1.536, 7.984, 9.761], [4.605, 2.671, 9.762], [-1.532, 2.671, 9.764], [6.152, 5.31, 9.811], [9.21, 0.01, 9.812], [3.092, 0.01, 9.817], [1.538, 4.443, 10.379], [-3.08, 7.105, 10.376], [6.152, 1.777, 10.39], [-1.501, 4.446, 10.438], [4.576, 4.444, 10.438], [3.057, 7.07, 10.438], [3.052, 1.81, 10.438], [0.021, 1.809, 10.439], [0.018, 7.069, 10.44], [-0.808, 3.08, 12.535], [1.52, 7.118, 12.536], [3.852, 3.079, 12.532], [3.885, 5.786, 12.56], [-0.839, 5.78, 12.57], [1.518, 1.709, 12.571], [6.142, 1.763, 12.704], [-3.091, 7.092, 12.731], [3.884, 0.461, 13.261], [8.393, 0.462, 13.269], [6.14, 4.364, 13.276], [1.518, 4.429, 13.273], [2.672, 6.419, 14.795], [0.37, 6.419, 14.803], [2.67, 2.434, 14.788], [3.822, 4.429, 14.786], [0.371, 2.434, 14.801], [-0.778, 4.426, 14.811], [6.137, 0.425, 14.834], [4.981, 2.428, 14.825], [1.525, 0.44, 14.83], [-1.929, 6.419, 14.838], [7.295, 2.43, 14.837], [4.974, 6.42, 14.831], [6.131, 4.43, 16.229], [8.445, 0.427, 16.215], [1.52, 4.431, 16.248], [3.828, 0.432, 16.23], [-0.789, 3.087, 16.83], [-3.099, 7.091, 16.832], [3.831, 3.104, 16.794], [1.524, 7.097, 16.826], [3.826, 5.775, 17.315], [6.156, 1.759, 17.342], [-0.79, 5.758, 17.33], [1.51, 1.761, 17.306], [-1.929, 3.755, 18.907], [-4.259, 7.763, 18.873], [2.671, 3.774, 18.811], [0.364, 7.761, 18.889], [-3.085, 5.759, 18.882], [-0.782, 1.754, 18.939], [1.512, 5.755, 18.854], [3.844, 1.757, 18.813], [5.008, 3.775, 18.828], [2.68, 7.757, 18.922], [0.37, 3.755, 18.844], [-1.935, 7.77, 18.853], [3.824, 5.773, 20.244], [6.181, 1.766, 20.337], [-0.825, 5.774, 20.308], [1.529, 1.773, 20.205], [6.21, 4.438, 20.893], [8.47, 0.412, 20.969], [1.447, 4.398, 20.83], [3.8, 0.454, 20.864], [1.469, 7.054, 21.415], [3.858, 3.128, 21.226], [-3.138, 7.174, 21.386], [-0.696, 3.104, 21.547]]}, "structure_relaxed_in_r2scan": {"lattice_angstrom": [[9.23, 0.0, 0.0], [-4.615, 7.993, 0.0], [-3.777, 4.009, 39.71]], "species": ["Cu", "Cu", "Cu", "Cu", "Cu", "Cu", "Cu", "Cu", "Cu", "Cu", "Cu", "Cu", "Cu", "Cu", "Cu", "Cu", "Cu", "Zr", "Cu", "Zr", "Zr", "Si", "Cu", "Cu", "Zr", "Si", "Si", "Si", "Zr", "Si", "Si", "Si", "Si", "C", "C", "C", "C", "C", "C", "C", "C", "C", "Si", "Si", "Si", "Si", "Si", "Si", "Si", "Si", "Si", "C", "C", "C", "C", "C", "C", "C", "C", "C", "Si", "Si", "Si", "Si", "Si", "Si", "Si", "Si", "Si", "C", "C", "C", "C", "C", "C", "C", "C", "C", "Si", "Si", "Si", "Si", "Si", "Si", "Si", "Si", "Si", "C", "C", "C", "C", "C", "C", "C", "C", "C", "Si", "Si", "Si", "Si", "Si", "Si", "Si", "Si", "Si", "C", "C", "C", "C", "C", "C", "C", "C", "C", "Si", "Si", "Si", "Si", "Si", "Si", "Si", "Si", "Si", "C", "C", "C", "C", "C", "C", "C", "C", "C", "Si", "Si", "Si", "Si", "Si", "Si", "Si", "Si", "Si", "C", "C", "C", "C", "C", "C", "C", "C", "C", "Si", "Si", "Si", "Si", "Si", "Si", "Si", "Si", "Si", "C", "C", "C", "C", "C", "C", "C", "C", "C", "Si", "Si", "Si", "Si", "Si", "Si", "Si", "Si", "Si", "C", "C", "C", "C", "C", "C", "C", "C", "C", "Si", "Si", "Si", "Si", "Si", "Si", "Si", "Si", "Si", "Cu", "Cu", "Cu", "Cu", "Cu", "Cu", "Cu", "Si", "Zr", "Zr", "Zr", "Zr", "Cu", "Cu", "Cu", "Cu", "Cu", "Cu", "Cu", "Cu", "Cu", "Cu", "Cu", "Cu", "Cu", "Cu", "Cu", "Cu", "Cu", "Cu", "Cu", "Cu", "Zr", "Zr", "Zr", "Zr", "Cu", "Cu", "Cu", "Cu", "Cu", "Cu", "Cu", "Cu", "Cu", "Cu", "Cu", "Cu", "Cu", "Cu", "Cu", "Cu", "Cu", "Cu", "Cu", "Cu", "Zr", "Zr", "Zr", "Zr"], "cartesian_positions_angstrom": [[-2.883, 5.096, -16.887], [1.596, 5.378, -16.929], [-0.56, 1.217, -16.932], [6.365, 1.0, -16.97], [2.869, 3.192, -16.639], [4.062, 5.18, -16.707], [-3.922, 7.132, -16.571], [1.808, 1.18, -16.598], [4.147, 1.047, -16.317], [-0.614, 5.254, -16.254], [-1.777, 3.104, -16.25], [3.006, 7.221, -15.782], [0.683, 3.219, -15.372], [4.959, 3.115, -15.387], [0.698, 7.14, -15.295], [-1.788, 7.313, -15.18], [6.566, 1.361, -14.69], [2.656, 4.969, -14.379], [2.707, 1.978, -14.296], [0.105, 0.667, -14.336], [6.103, 5.146, -14.179], [-1.252, 3.161, -13.91], [-0.247, 5.259, -13.831], [2.55, 7.411, -13.349], [4.66, 0.716, -12.798], [3.75, 3.443, -12.456], [4.558, 6.456, -12.388], [1.828, 0.417, -12.326], [1.042, 3.072, -12.245], [-1.475, 6.375, -12.203], [6.107, 3.226, -12.179], [7.564, 1.284, -12.191], [1.192, 6.102, -12.182], [3.084, 3.532, -10.503], [4.58, 6.264, -10.468], [1.554, 0.904, -10.448], [4.639, 0.861, -10.421], [-1.548, 6.198, -10.332], [6.165, 3.549, -10.33], [7.688, 0.937, -10.336], [1.499, 6.193, -10.325], [0.027, 3.545, -10.319], [4.609, 4.469, -9.82], [3.13, 1.754, -9.819], [3.044, 7.127, -9.794], [-3.095, 7.104, -9.771], [-1.512, 4.42, -9.755], [-0.016, 7.124, -9.735], [1.547, 4.442, -9.724], [6.119, 1.766, -9.723], [0.0, 1.785, -9.729], [4.606, 4.454, -7.912], [3.079, 1.777, -7.904], [3.069, 7.111, -7.89], [-3.089, 7.111, -7.885], [-1.532, 4.434, -7.862], [-0.003, 7.104, -7.849], [1.56, 4.432, -7.848], [6.148, 1.775, -7.845], [0.015, 1.767, -7.852], [-3.074, 5.326, -7.256], [4.608, 2.672, -7.252], [3.075, 0.004, -7.246], [3.082, 5.338, -7.241], [0.002, 5.325, -7.233], [4.606, 7.99, -7.236], [1.533, 7.993, -7.228], [1.552, 2.657, -7.233], [-1.536, 2.661, -7.232], [-0.003, -0.003, -5.344], [7.694, 2.663, -5.341], [6.151, 5.329, -5.355], [-1.542, 7.996, -5.35], [1.542, 2.662, -5.342], [0.003, 5.326, -5.341], [1.539, 7.992, -5.338], [4.611, 2.67, -5.353], [3.08, 5.334, -5.347], [3.076, 7.105, -4.714], [6.152, 1.778, -4.721], [4.615, 4.443, -4.72], [-3.078, 7.105, -4.721], [0.002, 1.775, -4.718], [-1.538, 4.44, -4.721], [-0.001, 7.104, -4.72], [3.078, 1.777, -4.718], [1.542, 4.44, -4.719], [3.077, 7.105, -2.831], [6.153, 1.776, -2.831], [4.615, 4.441, -2.831], [-3.077, 7.105, -2.831], [0.0, 1.776, -2.831], [-1.538, 4.441, -2.831], [0.0, 7.105, -2.831], [3.077, 1.776, -2.831], [1.538, 4.441, -2.831], [1.538, 6.217, -2.204], [4.615, 0.888, -2.204], [3.077, 3.553, -2.204], [4.615, 6.217, -2.204], [7.692, 0.888, -2.204], [6.153, 3.553, -2.204], [-1.538, 6.217, -2.204], [1.538, 0.888, -2.204], [0.0, 3.553, -2.204], [1.538, 6.217, -0.317], [4.615, 0.888, -0.317], [3.077, 3.553, -0.317], [4.615, 6.217, -0.317], [7.692, 0.888, -0.317], [6.153, 3.553, -0.317], [-1.538, 6.217, -0.317], [1.538, 0.888, -0.317], [0.0, 3.553, -0.317], [0.0, 0.0, 0.314], [7.692, 2.664, 0.314], [6.153, 5.329, 0.314], [-1.538, 7.993, 0.314], [1.538, 2.664, 0.314], [0.0, 5.329, 0.314], [1.538, 7.993, 0.314], [4.615, 2.664, 0.314], [3.077, 5.329, 0.314], [0.0, 0.0, 2.206], [7.692, 2.664, 2.206], [6.153, 5.329, 2.206], [-1.538, 7.993, 2.206], [1.538, 2.664, 2.206], [0.0, 5.329, 2.206], [1.538, 7.993, 2.206], [4.615, 2.664, 2.206], [3.077, 5.329, 2.206], [1.538, 6.217, 2.831], [4.615, 0.888, 2.831], [3.077, 3.553, 2.831], [4.615, 6.217, 2.831], [7.692, 0.888, 2.831], [6.153, 3.553, 2.831], [-1.538, 6.217, 2.831], [1.538, 0.888, 2.831], [0.0, 3.553, 2.831], [1.536, 6.22, 4.718], [4.616, 0.89, 4.718], [3.078, 3.55, 4.718], [4.618, 6.221, 4.722], [7.692, 0.888, 4.717], [6.152, 3.553, 4.717], [-1.541, 6.217, 4.722], [1.535, 0.886, 4.722], [-0.002, 3.553, 4.717], [3.076, 7.106, 5.346], [6.154, 1.777, 5.346], [4.615, 4.443, 5.346], [-3.076, 7.106, 5.361], [-0.003, 1.776, 5.348], [-1.541, 4.44, 5.348], [-0.003, 7.108, 5.347], [3.075, 1.773, 5.346], [1.539, 4.441, 5.34], [1.538, 4.441, 7.22], [3.076, 7.106, 7.234], [-1.539, 4.442, 7.235], [-0.002, 1.777, 7.235], [4.613, 4.442, 7.232], [-0.002, 7.107, 7.234], [3.076, 1.777, 7.233], [6.152, 1.777, 7.236], [-3.078, 7.105, 7.268], [3.071, 5.328, 7.863], [0.004, 5.328, 7.86], [1.537, 2.669, 7.862], [1.537, 7.99, 7.862], [4.61, 2.668, 7.86], [-1.537, 2.668, 7.863], [6.151, 5.314, 7.879], [9.216, 0.008, 7.881], [-1.527, 8.002, 7.88], [0.007, 5.325, 9.738], [3.068, 5.326, 9.742], [1.536, 2.673, 9.74], [1.536, 7.993, 9.76], [4.609, 2.667, 9.754], [-1.537, 2.668, 9.763], [6.152, 5.314, 9.798], [9.214, 0.008, 9.798], [3.09, 0.008, 9.802], [1.538, 4.441, 10.476], [-3.079, 7.106, 10.358], [6.147, 1.78, 10.4], [-1.504, 4.445, 10.432], [4.58, 4.44, 10.436], [3.058, 7.078, 10.438], [3.057, 1.807, 10.436], [0.017, 1.803, 10.437], [0.017, 7.074, 10.434], [-0.782, 3.086, 12.526], [1.53, 7.094, 12.529], [3.832, 3.095, 12.52], [3.88, 5.784, 12.54], [-0.818, 5.774, 12.543], [1.524, 1.714, 12.544], [6.142, 1.763, 12.684], [-3.098, 7.097, 12.718], [3.9, 0.457, 13.237], [8.383, 0.467, 13.255], [6.15, 4.354, 13.239], [1.525, 4.425, 13.316], [2.675, 6.422, 14.821], [0.371, 6.422, 14.814], [2.677, 2.43, 14.798], [3.829, 4.429, 14.794], [0.374, 2.432, 14.821], [-0.778, 4.428, 14.82], [6.132, 0.43, 14.827], [4.984, 2.429, 14.821], [1.526, 0.443, 14.802], [-1.925, 6.418, 14.802], [7.293, 2.435, 14.828], [4.972, 6.421, 14.803], [6.134, 4.43, 16.232], [8.442, 0.431, 16.233], [1.521, 4.433, 16.322], [3.834, 0.429, 16.246], [-0.785, 3.082, 16.839], [-3.092, 7.086, 16.826], [3.827, 3.106, 16.802], [1.531, 7.1, 16.836], [3.835, 5.766, 17.327], [6.16, 1.766, 17.316], [-0.794, 5.755, 17.328], [1.517, 1.754, 17.316], [-1.929, 3.752, 18.949], [-4.258, 7.763, 18.908], [2.672, 3.778, 18.856], [0.366, 7.771, 18.921], [-3.088, 5.757, 18.921], [-0.783, 1.755, 18.987], [1.504, 5.759, 18.882], [3.835, 1.756, 18.842], [5.012, 3.77, 18.863], [2.683, 7.754, 18.97], [0.368, 3.756, 18.874], [-1.937, 7.766, 18.894], [3.819, 5.776, 20.318], [6.184, 1.766, 20.385], [-0.814, 5.771, 20.318], [1.519, 1.771, 20.264], [6.233, 4.434, 20.948], [8.494, 0.401, 21.026], [1.437, 4.395, 20.869], [3.802, 0.453, 20.916], [1.452, 7.075, 21.425], [3.872, 3.124, 21.254], [-3.116, 7.164, 21.428], [-0.698, 3.106, 21.568]]}}], "notes_on_the_results": {"notes": ["in 1 of its 2 cells the two crystals have mixed, so the interface isn't abrupt: the barrier there is that of the mixed layer found, and not of the contact's own crystal and face, and the interface energy includes the heat of that reaction, as far as this thin cell and short search let it go", "the search could add or remove atoms at the chemical potentials given, as if from a reservoir, and the interface energy includes what that gained; had the two crystals been their only source, with pure elements left over, the same cells would give 1.89 J/m², or less if those elements reacted in turn"]}, "run_times": ["structure search with the learned potential PET-MAD, 2 runs (180 to 255 atoms): 1,066 to 1,879 s each on 16 vCPUs (AMD EPYC).", "r²SCAN relaxation in our DFT code, 2 runs (180 to 255 atoms): 273 to 557 s each on 16 vCPUs (AMD EPYC).", "r²SCAN single point in our DFT code (180 atoms): 1,159 s on 16 vCPUs (AMD EPYC).", "r²SCAN single point in our DFT code (255 atoms): 290 s on 60 vCPUs (AMD EPYC)."]}